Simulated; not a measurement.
{"formula": "NbCo3", "space_group": "R-3m", "property": "magnetocrystalline anisotropy and orbital moments", "method": {"name": "r²SCAN with spin–orbit coupling, in the projected form, by second variation, summed by tetrahedra, without the spins' canting", "program": "dft", "known_error": "On 20 ferromagnetic metals in our tests, given their measured structures and orders, it had the measured easy direction for 16 and the anisotropy constant within a factor of two for 10, but another order can reverse its sign. r²SCAN has no unique form for spins that can tilt. On 60 random magnets with small cells, in the DFT code but with smearing, older PAW data and coarser k-meshes, the spin–orbit part in its multicollinear form, which we trust less, differed from the projected form's by a median of 21%, and had the other sign for 6."}, "notes": ["The anisotropy field is 2K/M, the magnetic hardness is √(K/μ₀M²), and the bound on the energy product is for a coercivity as large as that field.", "The anisotropy is for 0 K, and includes the dipolar energy. We haven't tested the orbital moments against measurements.", "An element's sites are numbered as they come in the structure.", "The remaining notes are on the crystal's structure and ground state.", "r²SCAN puts the magnetic metals Cr, Fe and Co too low in energy beside many of their compounds, so one that has been made can seem unstable, most of all where that element is among its competing phases.", "r²SCAN can give a metal moments that are too large, or that the real one lacks, and can choose the wrong order."], "values": {"anisotropy_constant_MJ_per_m3": 0.079, "anisotropy_energy_meV_per_magnetic_atom": 0.0078, "easy_axis": "c", "direction_is_clear_of_the_k_point_error": true, "anisotropy_field_T": 0.44, "magnetic_hardness_parameter": 0.7, "bound_on_the_energy_product_kJ_per_m3": 41, "spin_magnetisation_T": 0.45, "orbital_moments_μB": {"spins along c": {"Nb1": -0.007, "Nb2": -0.006, "Co1": 0.043, "Co2": 0.035}, "spins along a": {"Nb1": -0.003, "Nb2": -0.005, "Co1": 0.045, "Co2": 0.029}}}, "measured": ["Measured on Co3Nb (C15, Fd-3m): saturation moment per atom 0.128 μB."], "structure": {"cell": {"a": 5.135, "c": 18.719}, "sites": [["Nb", "3a", 0, 0, 0], ["Nb", "6c", 0, 0, 0.2179], ["Co", "9e", 0.5, 0, 0], ["Co", "18h", 0.1578, 0.8422, 0.5564]], "relaxed_in": "r²SCAN", "starting_structure": "a calculated one from the Open Quantum Materials Database"}, "ground_state": {"method": "r²SCAN", "program": "dft", "energy_above_hull_meV_per_atom": 42, "magnetic_order": "ferromagnetic"}, "notes_on_the_results": {"notes": ["Spin–orbit coupling is added to the collinear state by second variation. In r²SCAN the spin moments within atomic spheres are Nb1 −0.35, Nb2 −0.34, Co1 0.98, Co2 0.81 μB. The magnetic atoms are taken to be those of Co1 and Co2.", "The easy axis is c. Spins at right angles to it, along a, cost 0.0078 meV per magnetic atom more, so K = 0.079 MJ/m³, to within about 0.017 from the k-points and how they are summed.", "In meV per magnetic atom, the energy along a less that along c is made of +0.0035 from spin–orbit coupling in second variation with smearing, +0.0034 from removing the smearing and +0.0008 from the dipolar fields between the atoms (without a sample's shape). Half the change in each element's spin–orbit energy is Nb +0.0048, Co −0.0023. That splits what two elements cause together equally between them, and would add up to the first part if second order were exact. The shares leave out what removing the smearing adds, so they are at best a rough guide to which element causes the anisotropy.", "Orbital moments are means over a site's atoms, projected on orthogonalised (Löwdin) atomic orbitals, in second variation, and positive where parallel to the atom's spin.", "The dipolar part is summed over the spin density of the run without spin–orbit coupling. It leaves out each atom's field on itself, taking an atom to be all the points that lie nearest to it.", "In its projected form, r²SCAN sees the spin density only along the direction that is being tested, so a tilt of the spins away from that direction has no exchange field. Symmetry lets the spins cant when they lie along some of these directions. The projected form leaves out the energy of that canting, which can exceed the whole anisotropy, and reverse its sign.", "The finest k-mesh has 2,560 points. The directions' energies are summed on it by tetrahedra, which have no smearing but converge more slowly with the k-mesh. The density, the spin and orbital moments and the elements' shares have a Gaussian smearing of 0.1 eV. The PAW data and the cutoff, of 561 eV, are the defaults of the DFT code.", "The remaining notes are on the crystal's structure and ground state.", "Another structure of this formula, one from the Materials Project in space group P6_3mc, lies 13 meV per atom below the crystal."]}, "run_times": {"this_property": ["r²SCAN single point (12 atoms, 320 k-points, spin-polarised): 56 s on 4 vCPUs (Intel Xeon).", "NumPy and SciPy, dipolar sum over the spin density: 11 s on 4 vCPUs (Intel Xeon).", "r²SCAN single point with force-theorem magnetic anisotropy, continued from the converged state (12 atoms, 320 k-points, 2,560-point k-mesh for the non-self-consistent bands, spin-polarised): 9.9 min on 4 vCPUs (Intel Xeon).", "Together these used 44 vCPU-minutes."]}}